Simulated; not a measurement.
{"formula": "SiC", "space_group": "F-43m", "property": "a dopant's or impurity's charge states, levels and formation energy", "of": {"defect": "Sr on C's site"}, "series": ["Guests on C's site in SiC (F-43m)", "Sr on C's site in different crystals"], "results": {"r²SCAN": {"method": {"name": "r²SCAN supercell at one k-point, searched from several starting structures in PBEsol, corrected for its size, and set against HSE06's band edges, with the energies of the states that are stable or nearly so from a larger supercell of 144 atoms", "program": "VASP 6.6.1 for the supercells and the alignment of the band edges, and our DFT code for the host's permittivities, gap in HSE06 and competing phases, with our own scripts for the search, the relaxations and the size correction", "known_error": "As it's run here, against 16 measured levels of s and p elements on a site (12 in Si or Ge), this method was 0.09 eV off on average, or 7% of the gap (34% at worst), where guessing mid-gap is 31% off. That passed our mark. It gave no value for 2 more. The tests of the method as it's run here weren't blind: the calculation, and our rules for which values count, were refined after results on those cases had been seen, though nothing was fitted to them. Formation energies were checked only for 8 interstitial 3d metals in Si, and were 0.43 eV (16%) from measured ones on average, and mostly too low.", "formation_energies": "They are VASP's, all lowered by 0.06 eV, which is our DFT code's difference from it on single points at a charge of +2, each with its own elements. That is because VASP's PAW files here are lighter."}, "values": {"host_band_gap_in_HSE06_eV": 2.23, "stable_charges": [4, 3, 2, 1, 0], "further_charges_may_be_stable": true, "transition_levels": [{"charges": "+4/+3", "above_valence_band_eV": 0.8, "below_conduction_band_eV": 1.43}, {"charges": "+3/+2", "above_valence_band_eV": 1.11, "below_conduction_band_eV": 1.12}, {"charges": "+2/+1", "above_valence_band_eV": 1.56, "below_conduction_band_eV": 0.66}, {"charges": "+1/0", "above_valence_band_eV": null, "below_conduction_band_eV": null}], "formation_energy_with_fermi_level_at_valence_band_top_eV": {"+4": 6.61, "+3": 7.41, "+2": 8.52, "+1": 10.08, "0": null}, "formation_energy_with_fermi_level_in_mid_gap_eV": 10.74, "growth_for_these_energies": {"favours_the_defect": "most", "chemical_potentials_from_elements_at_0_K_eV": {"Sr": -0.88, "C": -0.41}, "in_equilibrium_with": ["solid SrSi from the Materials Project"]}, "unpaired_electrons": {"+4": 0, "+3": 1, "+2": 0, "+1": 1}}, "bader_charges": {"method": "Bader's partition of r²SCAN's density in our DFT code, on VASP's structures and spins, in units of e. They are usually much smaller than formal charges.", "by_the_cell's_charge": {"+4": {"guest": 1.45, "atom_that_it_replaces": -2.89, "nearest_neighbours": [{"element": "Si", "count": 4, "mean_charge": 2.58, "in_the_perfect_crystal": 2.89}, {"element": "C", "count": 11, "mean_charge": -2.91, "in_the_perfect_crystal": -2.89}]}, "+3": {"guest": 1.44, "atom_that_it_replaces": -2.89, "nearest_neighbours": [{"element": "Si", "count": 4, "mean_charge": 2.46, "in_the_perfect_crystal": 2.89}, {"element": "C", "count": 12, "mean_charge": -2.92, "in_the_perfect_crystal": -2.89}]}, "+2": {"guest": 1.2, "atom_that_it_replaces": -2.89, "nearest_neighbours": [{"element": "Si", "count": 6, "mean_charge": 2.45, "in_the_perfect_crystal": 2.89}, {"element": "C", "count": 4, "mean_charge": -2.92, "in_the_perfect_crystal": -2.89}]}, "+1": {"guest": 1.14, "atom_that_it_replaces": -2.89, "nearest_neighbours": [{"element": "Si", "count": 6, "mean_charge": 2.38, "in_the_perfect_crystal": 2.89}, {"element": "C", "count": 4, "mean_charge": -2.92, "in_the_perfect_crystal": -2.89}]}}}, "second_code": {"method": "Our DFT code repeated the stable states in r²SCAN as single points on VASP's structures and spins, with its own PAW files and its own energies of the elements. It then searched each for a lower electronic state, with the spin free and the atoms held. The structures, the band edges, any change in a larger supercell and any hydrogen-like estimate are taken from the first calculation, so those aren't checked.", "levels_above_valence_band": {"(+4/+3)": {"VASP_eV": 0.8, "dft_eV": 0.84, "difference_as_percent_of_the_gap": 1.7}, "(+3/+2)": {"VASP_eV": 1.11, "dft_eV": 1.14, "difference_as_percent_of_the_gap": 1.3}, "(+2/+1)": {"VASP_eV": 1.56, "dft_eV": 1.58, "difference_as_percent_of_the_gap": 0.8}}, "formation_energy_from_the_elements_in_mid_gap": {"VASP_eV": 10.33, "dft_eV": 10.27, "difference_as_percent": -0.6}, "search_by_charge": {"+4": "It found no state more than 0.05 eV lower.", "+3": "It found no state more than 0.05 eV lower.", "+2": "It found no state more than 0.05 eV lower.", "+1": "It found no state more than 0.05 eV lower."}}, "g0w0": {"method": "Our DFT code ran G₀W₀ from r²SCAN, without spin–orbit coupling, on the host's own cell, with a k-mesh of 6×6×6, and on the defect's closed shells, with the supercell's 72 sites and one k-point. A closed shell's quasiparticle gives the level with the atoms held, and our own code corrects that for the cell's size, taking its charge as a point. VASP's energy of the relaxation that follows is added where an electron leaves, and subtracted where one arrives. A level that takes several electrons at once is the mean of its steps. These levels weren't converged in the cell's size or checked against measurements, and a d or f level can depend strongly on the functional from which G₀W₀ starts.", "host's_gap_eV": 2.59, "levels": {"(+4/+3)": {"r²SCAN's_level_as_percent_of_HSE06's_gap": 36, "G₀W₀'s_level_above_its_valence_band_eV": 0.76, "as_percent_of_its_gap": 29, "steps": [{"from_charge": 4, "to_charge": 3, "G₀W₀'s_level_with_the_atoms_held_eV": 1.02, "r²SCAN's_relaxation_energy_eV": 0.16, "change_in_a_larger_supercell_eV": -0.1}]}, "(+3/+2)": {"r²SCAN's_level_as_percent_of_HSE06's_gap": 50, "G₀W₀'s_level_above_its_valence_band_eV": 1.03, "as_percent_of_its_gap": 40, "steps": [{"from_charge": 2, "to_charge": 3, "G₀W₀'s_level_with_the_atoms_held_eV": 0.38, "r²SCAN's_relaxation_energy_eV": 0.42, "change_in_a_larger_supercell_eV": 0.23}]}, "(+2/+1)": {"r²SCAN's_level_as_percent_of_HSE06's_gap": 70, "G₀W₀'s_level_above_its_valence_band_eV": 1.57, "as_percent_of_its_gap": 61, "steps": [{"from_charge": 2, "to_charge": 1, "G₀W₀'s_level_with_the_atoms_held_eV": 2.25, "r²SCAN's_relaxation_energy_eV": 0.24, "change_in_a_larger_supercell_eV": -0.44}]}}}}, "HSE06": {"method": {"name": "HSE06 supercell at one k-point, with the atoms relaxed from where r²SCAN left them after a search in PBEsol, and corrected for its size, with r²SCAN's changes of energy in a larger supercell of 144 atoms", "program": "Our DFT code, after the semilocal runs in VASP 6.6.1, with our own scripts for the search, the relaxations and the size correction", "known_error": "As it's run here, against 18 measured levels of s and p elements on a site (13 in Si or Ge), this method was 0.08 eV off on average, or 9% of the gap (36% at worst), and mostly too high, where guessing mid-gap is 32% off. That passed our mark. The tests of the method as it's run here weren't blind: the calculation, and our rules for which values count, were refined after results on those cases had been seen, though nothing was fitted to them."}, "values": {"host_band_gap_eV": 2.23, "stable_charges": [4, 3, 2, 1, 0], "further_charges_may_be_stable": true, "transition_levels": [{"charges": "+4/+3", "above_valence_band_eV": 0.84, "below_conduction_band_eV": 1.39}, {"charges": "+3/+2", "above_valence_band_eV": 0.89, "below_conduction_band_eV": 1.34}, {"charges": "+2/+1", "above_valence_band_eV": 1.54, "below_conduction_band_eV": 0.69}, {"charges": "+1/0", "above_valence_band_eV": null, "below_conduction_band_eV": null}]}}, "DD-RSH-CAM": {"method": {"name": "DD-RSH-CAM supercell at one k-point, with the atoms relaxed from where r²SCAN left them after a search in PBEsol, and corrected for its size, with r²SCAN's changes of energy in a larger supercell of 144 atoms", "program": "Our DFT code, after the semilocal runs in VASP 6.6.1, with our own scripts for the search, the relaxations and the size correction", "known_error": "As it's run here, against 16 measured levels of s and p elements on a site (13 in Si or Ge), this method was 0.10 eV off on average, or 10% of the gap (42% at worst), and mostly too high, where guessing mid-gap is 31% off. That passed our mark. It gave no value for 2 more. The tests of the method as it's run here weren't blind: the calculation, and our rules for which values count, were refined after results on those cases had been seen, though nothing was fitted to them."}, "values": {"host_band_gap_eV": 2.44, "stable_charges": [4, 3, 2, 1, 0], "further_charges_may_be_stable": true, "transition_levels": [{"charges": "+4/+3", "above_valence_band_eV": 0.97, "below_conduction_band_eV": 1.47}, {"charges": "+3/+2", "above_valence_band_eV": 1.05, "below_conduction_band_eV": 1.39}, {"charges": "+2/+1", "above_valence_band_eV": 1.67, "below_conduction_band_eV": 0.77}, {"charges": "+1/0", "above_valence_band_eV": null, "below_conduction_band_eV": null}]}}}, "formation_energy_from_the_elements_in_mid_gap": {"about": "The guest comes from its element at 0 K, and any atom that it replaces returns to its own, so no compound limits their chemical potentials. The Fermi level is in the middle of HSE06's gap, and each method has its own lowest charge there. The elements have r²SCAN's structures and magnetic orders in each method, but for weak moments and moves worth under 0.05 eV, and any change that r²SCAN found in a larger supercell is added in each. Unless it's noted otherwise, the r²SCAN and rev-vdW-DF2 values are VASP's, shifted by our DFT code's difference from it on single points in r²SCAN. The HSE06 value comes from the same code and supercells as its levels, with no dispersion forces. The rev-vdW-DF2 value comes from single points in VASP on r²SCAN's structures and spins, at each charge within 0.5 eV of the lowest in r²SCAN. HSE06's and rev-vdW-DF2's formation energies haven't been checked against measurements.", "r²SCAN": {"program": "VASP, shifted towards our DFT code", "charge": 2, "energy_eV": 10.27}, "HSE06": {"program": "our DFT code", "charge": 2, "energy_eV": 10.45, "by_charge_with_fermi_level_at_valence_band_top_eV": {"+4": 6.5, "+3": 7.34, "+2": 8.22, "+1": 9.77}}, "rev-vdW-DF2": {"program": "VASP, shifted towards our DFT code", "charge": 2, "energy_eV": 9.74}, "agreement": {"on_the_sign": "they agree", "spread_eV": 0.71, "spread_as_percent_of_the_mean_size": 7}}, "explaining_quantities": {"about": "These are for the first supercell, and the charges that came out stable, except those whose energy is only an estimate. Each functional relaxes from the last one's structure, and stops once it's predicted to gain under 8 meV more (16 in r²SCAN, after its first step), so distances may be a few hundredths of an Å off its own minimum, or still the last one's. One k-point can split bonds that should be equal, by as much as 6% for a soft centre in a narrow gap, and so a splitting of that size doesn't show a real distortion. A guest's move off its site may be false too. Orbitals are Kohn–Sham ones at the supercell's one k-point, which misses the band edges, and count from that functional's own valence-band top with no correction for the cell's charge, so they aren't transition levels. The nearest atoms needn't all be bonded.", "host_band_edges_on_r²SCAN's_structure_with_the_mean_potentials_aligned": {"r²SCAN": {"valence_band_top_eV": 0.0, "conduction_band_bottom_eV": 1.72}, "HSE06": {"valence_band_top_eV": -0.49, "conduction_band_bottom_eV": 1.74}}, "host_static_permittivity_in_r²SCAN_principal_values": [9.9, 9.9, 9.9], "r²SCAN": {"moments_and_shares": "within VASP's atomic spheres", "nearest_atoms_of_the_replaced_atom_Å": {"Si": [1.89, 1.89, 1.89, 1.89]}, "by_charge": {"+4": {"nearest_atoms_Å": {"Si": [2.65, 2.72, 2.73, 2.73], "C": [2.97, 3.0, 3.02, 3.05, 3.06, 3.08, 3.11, 3.12]}, "largest_move_of_a_host_atom_Å": 0.89, "the_cell's_moment_μB": 0, "highest_filled_orbital": {"eV": 0.53, "percent_on_the_guest": 4}, "lowest_empty_orbital": {"eV": 1.7, "percent_on_the_guest": 8}}, "+3": {"nearest_atoms_Å": {"Si": [2.68, 2.73, 2.73, 2.75], "C": [3.0, 3.01, 3.04, 3.05, 3.08, 3.09, 3.11, 3.12]}, "guest_off_its_site_Å": 0.12, "largest_move_of_a_host_atom_Å": 0.9, "the_cell's_moment_μB": 1, "moment_on_the_guest_μB": 0.04, "highest_filled_orbital": {"eV": 1.38, "percent_on_the_guest": 6}, "lowest_empty_orbital": {"eV": 1.75, "percent_on_the_guest": 8}}, "+2": {"nearest_atoms_Å": {"Si": [2.51, 2.52, 2.75, 2.75, 2.89, 2.89], "C": [2.59, 2.59, 2.59, 2.6, 3.1, 3.1]}, "guest_off_its_site_Å": 0.91, "largest_move_of_a_host_atom_Å": 1.02, "the_cell's_moment_μB": 0, "highest_filled_orbital": {"eV": 0.82, "percent_on_the_guest": 12}, "lowest_empty_orbital": {"eV": 2.18, "percent_on_the_guest": 9}}, "+1": {"nearest_atoms_Å": {"Si": [2.5, 2.5, 2.7, 2.7, 2.91, 2.91], "C": [2.61, 2.61, 2.61, 2.62]}, "guest_off_its_site_Å": 0.87, "largest_move_of_a_host_atom_Å": 1.0, "the_cell's_moment_μB": 1, "moment_on_the_guest_μB": 0.18, "highest_filled_orbital": {"eV": 1.9, "percent_on_the_guest": 26}, "lowest_empty_orbital": {"eV": 2.19, "percent_on_the_guest": 6}}}}, "HSE06": {"moments_and_shares": "Hirshfeld's and Voronoi's, in our DFT code", "nearest_atoms_of_the_replaced_atom_Å": {"Si": [1.89, 1.89, 1.89, 1.89]}, "by_charge": {"+4": {"nearest_atoms_Å": {"Si": [2.63, 2.7, 2.72, 2.72], "C": [2.97, 3.0, 3.02, 3.05, 3.07, 3.08, 3.11, 3.11]}, "largest_move_of_a_host_atom_Å": 0.89, "the_cell's_moment_μB": 0, "highest_filled_orbital": {"eV": 0.93, "percent_on_the_guest": 2}, "lowest_empty_orbital": {"eV": 2.37, "percent_on_the_guest": 4}}, "+3": {"nearest_atoms_Å": {"Si": [2.67, 2.72, 2.73, 2.73], "C": [3.01, 3.02, 3.04, 3.07, 3.07, 3.09, 3.11, 3.11]}, "guest_off_its_site_Å": 0.11, "largest_move_of_a_host_atom_Å": 0.89, "the_cell's_moment_μB": 1, "moment_on_the_guest_μB": 0.04, "highest_filled_orbital": {"eV": 1.76, "percent_on_the_guest": 3}, "lowest_empty_orbital": {"eV": 2.36, "percent_on_the_guest": 4}}, "+2": {"nearest_atoms_Å": {"Si": [2.49, 2.51, 2.75, 2.76, 2.88, 2.88], "C": [2.58, 2.59, 2.59, 2.59, 3.09, 3.09]}, "guest_off_its_site_Å": 0.92, "largest_move_of_a_host_atom_Å": 1.01, "the_cell's_moment_μB": 0, "highest_filled_orbital": {"eV": 1.12, "percent_on_the_guest": 4}, "lowest_empty_orbital": {"eV": 2.84, "percent_on_the_guest": 3}}, "+1": {"nearest_atoms_Å": {"Si": [2.5, 2.51, 2.68, 2.68, 2.91, 2.92], "C": [2.61, 2.61, 2.62, 2.62]}, "guest_off_its_site_Å": 0.86, "largest_move_of_a_host_atom_Å": 1.0, "the_cell's_moment_μB": 1, "moment_on_the_guest_μB": 0.18, "highest_filled_orbital": {"eV": 2.06, "percent_on_the_guest": 14}, "lowest_empty_orbital": {"eV": 2.79, "percent_on_the_guest": 2}}}}, "DD-RSH-CAM": {"moments_and_shares": "Hirshfeld's and Voronoi's, in our DFT code", "nearest_atoms_of_the_replaced_atom_Å": {"Si": [1.89, 1.89, 1.89, 1.89]}, "by_charge": {"+4": {"nearest_atoms_Å": {"Si": [2.63, 2.7, 2.71, 2.72], "C": [2.97, 3.0, 3.02, 3.05, 3.06, 3.08, 3.11, 3.11]}, "largest_move_of_a_host_atom_Å": 0.88, "the_cell's_moment_μB": 0, "highest_filled_orbital": {"eV": 0.88, "percent_on_the_guest": 2}, "lowest_empty_orbital": {"eV": 2.65, "percent_on_the_guest": 4}}, "+3": {"nearest_atoms_Å": {"Si": [2.67, 2.72, 2.72, 2.73], "C": [3.01, 3.02, 3.04, 3.07, 3.08, 3.09, 3.11, 3.11]}, "guest_off_its_site_Å": 0.11, "largest_move_of_a_host_atom_Å": 0.89, "the_cell's_moment_μB": 1, "moment_on_the_guest_μB": 0.04, "highest_filled_orbital": {"eV": 1.75, "percent_on_the_guest": 3}, "lowest_empty_orbital": {"eV": 2.65, "percent_on_the_guest": 4}}, "+2": {"nearest_atoms_Å": {"Si": [2.49, 2.51, 2.76, 2.76, 2.88, 2.88], "C": [2.58, 2.59, 2.59, 2.59, 3.09, 3.09]}, "guest_off_its_site_Å": 0.92, "largest_move_of_a_host_atom_Å": 1.01, "the_cell's_moment_μB": 0, "highest_filled_orbital": {"eV": 1.09, "percent_on_the_guest": 5}, "lowest_empty_orbital": {"eV": 3.12, "percent_on_the_guest": 4}}, "+1": {"nearest_atoms_Å": {"Si": [2.49, 2.5, 2.7, 2.71, 2.89, 2.9], "C": [2.6, 2.6, 2.61, 2.61]}, "guest_off_its_site_Å": 0.88, "largest_move_of_a_host_atom_Å": 1.0, "the_cell's_moment_μB": 1, "moment_on_the_guest_μB": 0.17, "highest_filled_orbital": {"eV": 2.12, "percent_on_the_guest": 13}, "lowest_empty_orbital": {"eV": 3.13, "percent_on_the_guest": 2}}}}}, "structure": {"host": {"relaxed_in": "r²SCAN", "relaxed_by": "our DFT code", "cell": {"a": 4.357}, "sites": [["Si", "4a", 0, 0, 0], ["C", "4c", 0.25, 0.25, 0.25]], "starting_structure": "a measured one from the Crystallography Open Database"}, "defect_in_r²SCAN": {"supercell_vectors_Å": [[0.0, -4.357, 8.713], [8.713, 0.0, 4.357], [-4.357, 8.713, 0.0]], "the_16_nearest_atoms_from_the_guest_by_charge_Å": {"+4": [["Si", 1.49, -1.57, 1.52], ["Si", 1.44, 1.6, -1.66], ["Si", -1.64, -1.47, -1.6], ["Si", -1.66, 1.61, 1.45], ["C", 2.09, 0.06, 2.11], ["C", 2.09, -2.15, -0.1], ["C", -0.13, -2.15, 2.12], ["C", 2.09, 2.22, -0.08], ["C", -0.08, 2.22, 2.1], ["C", 2.08, 0.02, -2.26], ["C", -2.29, 0.04, 2.11], ["C", -0.1, -2.15, -2.26], ["C", -2.29, -2.14, -0.05], ["C", -0.13, 2.24, -2.28], ["C", -2.31, 2.24, -0.11], ["C", -2.3, 0.07, -2.27]], "+3": [["Si", 1.55, -1.56, 1.52], ["Si", -1.62, 1.63, 1.46], ["Si", 1.48, 1.6, -1.65], ["Si", -1.62, -1.49, -1.65], ["C", 2.14, 0.07, 2.1], ["C", -0.08, -2.14, 2.12], ["C", 2.15, -2.15, -0.11], ["C", -0.02, 2.23, 2.09], ["C", -2.24, 0.04, 2.11], ["C", 2.14, 2.23, -0.09], ["C", -2.25, -2.14, -0.05], ["C", 2.14, 0.03, -2.27], ["C", -0.03, -2.14, -2.27], ["C", -2.26, 2.26, -0.12], ["C", -0.08, 2.25, -2.29], ["C", -2.25, 0.09, -2.29]], "+2": [["Si", 0.72, -1.67, 1.72], ["Si", 0.72, 1.68, -1.73], ["C", 1.35, 0.01, 2.21], ["C", 1.34, 0.0, -2.22], ["C", 1.34, -2.22, 0.04], ["C", 1.35, 2.22, -0.05], ["Si", -2.26, -1.09, -1.11], ["Si", -2.25, 1.12, 1.1], ["Si", 2.44, -1.1, -1.1], ["Si", 2.44, 1.12, 1.08], ["C", -0.9, 2.11, 2.08], ["C", -0.93, -2.09, -2.08], ["C", -0.94, -2.22, 2.23], ["C", -0.95, 2.24, -2.24], ["Si", 0.17, -3.25, -1.05], ["Si", 0.19, 1.1, 3.24]], "+1": [["Si", 0.74, -1.65, 1.72], ["Si", 0.74, 1.67, -1.71], ["C", 1.37, -0.01, -2.22], ["C", 1.38, 0.02, 2.22], ["C", 1.37, -2.22, 0.04], ["C", 1.37, 2.23, -0.04], ["Si", -2.18, -1.11, -1.14], ["Si", -2.17, 1.16, 1.13], ["Si", 2.46, -1.1, -1.1], ["Si", 2.46, 1.12, 1.08], ["C", -0.89, -2.15, -2.14], ["C", -0.87, 2.17, 2.15], ["C", -0.92, -2.21, 2.23], ["C", -0.92, 2.24, -2.23], ["Si", 0.2, -3.26, -1.06], ["Si", 0.21, -1.09, -3.25]]}}}, "notes": {"on all the methods": ["Charges from +6 to −2 were calculated, in a supercell of 72 atoms whose images lie 9.7 Å apart. There, at one mean-value k-point, away from Γ, VASP relaxed 83 defect structures with PBEsol, and then, with r²SCAN, the best at each charge that the defect held. A relaxation stops, often at its first step in the second functional, once it is predicted to gain under 4 meV more in the first or 8 meV in the second (16 after its first step), and that gain is counted. One that runs out of steps may have up to 50 meV left. The size correction (after Kumagai and Oba) uses a static permittivity of 9.9. Of the structures in PBEsol, 44 began from random distortions, at charges of +4, +3, +2, +1 and 0. Where PBEsol left other forms near the best there, the lowest few were relaxed in r²SCAN too. Last, nine in PBEsol began from the best structure of a nearby charge. That stage found no clearly lower state that is counted. Since the first supercell's size can decide between close structures, four more of them, at charges of +3 and +1, were relaxed in r²SCAN in a larger one too. No clearly lower state came of that. Its best at +6 and +5 was so far from stable in PBEsol that it was taken no further.", "At a charge of +2 the larger supercell changed the energy by far more than is usual, so the two cells may have relaxed to different structures, and the energies and levels there are less sure.", "Only the nearest neighbours are listed, so longer bonds may be left out.", "Every value leaves out spin–orbit coupling, which in r²SCAN hardly changes the host's gap.", "The host was relaxed with its symmetry kept. On a coarser k-mesh that both codes took, VASP's gap with the supercell's PAW files differs from our DFT code's in HSE06 by +0.004 eV (+0.2%), and in DD-RSH-CAM by +0.025 eV (+1.0%).", "DD-RSH-CAM's share of exact exchange comes from the electronic permittivity in r²SCAN, and wasn't made self-consistent. Fitted to the screening in the random-phase approximation on r²SCAN's bands, its inverse range is 1.45 Å⁻¹.", "The search can still miss a lower structure. In 91 settled defects of a random sample, twelve further random starting structures at each charge that they held lowered the least energy at some Fermi level by over 0.1 eV in 11, in r²SCAN's first supercell. The median of those falls was 0.4 eV (17% of the gap), and the largest 1.9 eV. Counting unstable charges too, 27 of 424 states fell by over 0.1 eV. This record's values include no such further random structures.", "To scale any error here, 0.1 eV is 4.5% of this crystal's gap in HSE06. The tests and other runs of ours that the methods' notes cite mostly used earlier builds of the programs."], "on r²SCAN": ["Aligned by the mean electrostatic potential, HSE06's valence-band top lies 0.49 eV below r²SCAN's, and its conduction-band bottom 0.01 eV above r²SCAN's, whose gap is 1.72 eV with the supercell's settings. Unless it is said below, a deep level stays put while those edges move, so its depth changes by that edge's shift.", "With r²SCAN, VASP also relaxed the states that are stable or nearly so in a larger supercell, of 144 atoms whose images lie 12.7 Å apart, and corrected them likewise. That changed their energies by +0.53 eV at +4, +0.42 eV at +3, +0.66 eV at +2, +0.22 eV at +1 and +0.29 eV at 0. The results include those changes, while the structures and the relaxation that follows a capture are the first cell's. Any other charge takes the change of the nearest one that was repeated. Counting from the valence-band top, the first cell alone gave (+4/+2) at 0.89 eV; (+2/+1) at 2.00 eV; (+1/0) not settled. A still larger cell might move (+4/+3), (+3/+2), (+2/+1) and the formation energy by up to as much again, either way.", "The level (+1/0) isn't given: a further electron may well be held like the one before it, but this method can't show how deeply. It isn't known whether the defect can turn negative.", "At a charge of +1, with one unpaired electron and 69% of the atoms' spin on one Sr and two Si, it has 6 Si at 2.50 to 2.91 Å and 4 C at 2.61 Å, where C had 4 Si at 1.89 Å, and lies 0.9 Å off the site, and 2 Si atoms have moved 1.0 Å away from the defect's site. At a charge of +2, it has 6 Si at 2.51 to 2.89 Å and 4 C at 2.59 Å, where C had 4 Si at 1.89 Å, and lies 0.9 Å off the site, and 2 Si atoms have moved 1.0 Å away from the defect's site. At a charge of +3, with one unpaired electron and 44% of the atoms' spin on two Si, it has 4 Si at 2.68 to 2.75 Å and 12 C at 3.00 to 3.21 Å, where C had 4 Si at 1.89 Å and 12 C at 3.08 Å, and 4 Si atoms have moved 0.8 to 0.9 Å away from the defect's site. At a charge of +4, it has 4 Si at 2.65 to 2.73 Å and 11 C at 2.97 to 3.21 Å, where C had 4 Si at 1.89 Å and 11 C at 3.08 Å, and 4 Si atoms have moved 0.8 to 0.9 Å away from the defect's site.", "At a charge of 0 it or the atoms near it can rearrange, but the best such structure that was found misses being stable by 0.25 eV where it comes nearest: it has 5 C at 2.60 to 3.16 Å and 7 Si at 2.64 to 3.09 Å, where C had 4 Si at 1.89 Å and 2 C at 3.08 Å, and lies 0.7 Å off the site, and 3 Si atoms have moved 0.9 Å away from the defect's site.", "At a charge of +3 the defect can capture an electron from the conduction-band bottom, which frees 1.12 eV. Its luminescence isn't settled, since in one parabola the forces would account for under half of the relaxation within the cell (as where a bond forms or breaks, or more rarely where one k-point sets the two states' unlike orientations apart in energy). The atoms then move, by 9.0 amu^½ Å in mass-weighted distance. Any error in HSE06's gap passes into these energies.", "These further numbers aren't settled. By r²SCAN's own states, at +4, +3, +2, +1, 0, −1 and −2, (+1/0) lies 0.21 eV inside the conduction band.", "These numbers aren't settled, and are only for information. With the Fermi level at the valence-band top, the formation energy came out at 12.27 eV or less at a charge of 0. A bound isn't a run's energy, but that of the next charge with a weakly bound carrier added.", "With the Fermi level at the valence-band top, the formation energy is 15.31 eV at a charge of −1 and 18.60 eV at −2. By these runs those charges are never stable, and in a larger cell the defect may not keep them.", "The supercell's shape and volume were held, and the strain around this Sr reaches its images, so the formation energies may be too high or too low.", "The size correction reaches 3.9 eV in the first supercell, so the energy at a charge of +4 and +3 is less sure.", "The chemical potentials rest on energies at 0 K in r²SCAN, by our DFT code, of the elements, the host and any competing phases, each relaxed within its symmetry and searched for lower magnetic states in small cells. Those phases were picked from lists of known and predicted crystals by earlier calculations and learned potentials' estimates, so one may have been missed. Unmeasured cells that seem to be only the host with a little of the guest weren't counted.", "The formation energy depends only on the difference between the two chemical potentials, and other pairs may give the same."], "on HSE06": ["Our DFT code then relaxed the perfect cell and nine of the defect's structures in HSE06, on the same lattice. The perfect cell's atoms hardly moved. The valence-band top is the perfect cell's highest level, moved by HSE06's step from its k-point to the true top, and the gap of 2.2 eV is HSE06's by our DFT code.", "At each structure's end our DFT code searched for a lower electronic state, with the net spin free. The atoms were held in that search, so it can miss a state that is lower only once they have moved. For the states that count it found none more than 0.03 eV lower.", "With r²SCAN, VASP also relaxed the states that are stable or nearly so in a larger supercell, of 144 atoms whose images lie 12.7 Å apart, and corrected them likewise. That changed their energies by +0.53 eV at +4, +0.42 eV at +3, +0.66 eV at +2, +0.22 eV at +1 and +0.29 eV at 0. HSE06 wasn't run in that cell, and its energies at those charges are given the same changes. A still larger cell might move a level by up to as much again, either way. Any other charge takes the change of the nearest one that was repeated.", "As the Fermi level rises through the gap, the defect's charge goes from +4 to +3, then +2, then +1, then 0. (+4/+3) lies 0.84 eV above the valence-band top and 1.39 eV below the conduction-band bottom. (+3/+2) lies 0.89 eV above the valence-band top and 1.34 eV below the conduction-band bottom. (+2/+1) lies 1.54 eV above the valence-band top and 0.69 eV below the conduction-band bottom. (+1/0) isn't settled: at a charge of 0, a further electron may well be held like the one before it, but this method can't show by how much. It isn't known whether the defect can turn negative.", "Counting from the valence-band top, the study from r²SCAN's energies, in the same gap, has (+4/+3) at 0.80 eV; (+3/+2) at 1.11 eV; (+2/+1) at 1.57 eV; (+1/0) not settled.", "At a charge of +1, with one unpaired electron and 57% of the atoms' spin on two Si and one Sr, it has 6 Si at 2.50 to 2.92 Å and 4 C at 2.61 Å, where C had 4 Si at 1.89 Å, and lies 0.9 Å off the site, and 2 Si atoms have moved 1.0 Å away from the defect's site. At a charge of +2, it has 6 Si at 2.49 to 2.88 Å and 4 C at 2.59 Å, where C had 4 Si at 1.89 Å, and lies 0.9 Å off the site, and 2 Si atoms have moved 1.0 Å away from the defect's site. At a charge of +3, with one unpaired electron, it has 4 Si at 2.67 to 2.73 Å and 12 C at 3.01 to 3.22 Å, where C had 4 Si at 1.89 Å and 12 C at 3.08 Å, and 4 Si atoms have moved 0.8 to 0.9 Å away from the defect's site. At a charge of +4, it has 4 Si at 2.63 to 2.72 Å and 9 C at 2.97 to 3.13 Å, where C had 4 Si at 1.89 Å and 9 C at 3.08 Å, and 4 Si atoms have moved 0.7 to 0.9 Å away from the defect's site.", "At a charge of 0 it can rearrange, but the best such structure that was found misses being stable by 0.22 eV where it comes nearest: it has 3 C at 2.60 Å and 7 Si at 2.64 to 3.08 Å, where C had 4 Si at 1.89 Å, and lies 0.7 Å off the site, and 3 Si atoms have moved 0.9 Å away from the defect's site.", "The defect's own relaxation in HSE06 gained 0.03 eV at +4, 0.03 eV at +3, 0.03 eV at +2, 0.02 eV at +1, 0.02 eV at 0, 0.02 eV at −1 and 0.01 eV at −2.", "At a charge of +3 the defect can capture an electron from the conduction-band bottom, which frees 1.34 eV. Its luminescence isn't settled, since in one parabola the forces would account for under half of the relaxation within the cell (as where a bond forms or breaks, or more rarely where one k-point sets the two states' unlike orientations apart in energy). The atoms then move, by 9.3 amu^½ Å in mass-weighted distance. Any error in HSE06's gap passes into these energies.", "These further numbers aren't settled. By HSE06's own states, at +4, +3, +2, +1, 0, −1 and −2, (+1/0) lies 0.18 eV inside the conduction band.", "The charge +3 is stable by only 0.03 eV, which is within this method's error, so it may not be stable at all."], "on DD-RSH-CAM": ["Our DFT code then relaxed the perfect cell and nine of the defect's structures in DD-RSH-CAM, on the same lattice. The perfect cell's atoms hardly moved. The valence-band top is the perfect cell's highest level, moved by DD-RSH-CAM's step from its k-point to the true top, and the gap of 2.4 eV is DD-RSH-CAM's by our DFT code. DD-RSH-CAM's share of exact exchange falls from 100% at short range to 15% at long range, which is the inverse of the crystal's electronic permittivity, and is half way between at 0.3 Å.", "At each structure's end our DFT code searched for a lower electronic state, with the net spin free. The atoms were held in that search, so it can miss a state that is lower only once they have moved. For the states that count it found none more than 0.03 eV lower.", "With r²SCAN, VASP also relaxed the states that are stable or nearly so in a larger supercell, of 144 atoms whose images lie 12.7 Å apart, and corrected them likewise. That changed their energies by +0.53 eV at +4, +0.42 eV at +3, +0.66 eV at +2, +0.22 eV at +1 and +0.29 eV at 0. DD-RSH-CAM wasn't run in that cell, and its energies at those charges are given the same changes. A still larger cell might move a level by up to as much again, either way. Any other charge takes the change of the nearest one that was repeated.", "As the Fermi level rises through the gap, the defect's charge goes from +4 to +3, then +2, then +1, then 0. (+4/+3) lies 0.97 eV above the valence-band top and 1.47 eV below the conduction-band bottom. (+3/+2) lies 1.05 eV above the valence-band top and 1.39 eV below the conduction-band bottom. (+2/+1) lies 1.67 eV above the valence-band top and 0.77 eV below the conduction-band bottom. (+1/0) isn't settled: at a charge of 0, a further electron may well be held like the one before it, but this method can't show by how much. It isn't known whether the defect can turn negative.", "Counting from the valence-band top, the study from r²SCAN's energies, in HSE06's gap of 2.2 eV, has (+4/+3) at 0.80 eV; (+3/+2) at 1.11 eV; (+2/+1) at 1.57 eV; (+1/0) not settled. That puts (+4/+3) 1.43 eV, (+3/+2) 1.12 eV and (+2/+1) 0.66 eV below HSE06's conduction-band bottom.", "At a charge of +1, with one unpaired electron and 56% of the atoms' spin on two Si and one Sr, it has 6 Si at 2.49 to 2.90 Å and 4 C at 2.60 Å, where C had 4 Si at 1.89 Å, and lies 0.9 Å off the site, and 2 Si atoms have moved 1.0 Å away from the defect's site. At a charge of +2, it has 6 Si at 2.49 to 2.88 Å and 4 C at 2.59 Å, where C had 4 Si at 1.89 Å, and lies 0.9 Å off the site, and 2 Si atoms have moved 1.0 Å away from the defect's site. At a charge of +3, with one unpaired electron, it has 4 Si at 2.67 to 2.73 Å and 12 C at 3.01 to 3.22 Å, where C had 4 Si at 1.89 Å and 12 C at 3.08 Å, and 4 Si atoms have moved 0.8 to 0.9 Å away from the defect's site. At a charge of +4, it has 4 Si at 2.63 to 2.72 Å and 10 C at 2.97 to 3.21 Å, where C had 4 Si at 1.89 Å and 10 C at 3.08 Å, and 4 Si atoms have moved 0.7 to 0.9 Å away from the defect's site.", "At a charge of 0 it can rearrange, but the best such structure that was found misses being stable by 0.13 eV where it comes nearest: it has 3 C at 2.59 Å and 7 Si at 2.64 to 3.08 Å, where C had 4 Si at 1.89 Å, and lies 0.7 Å off the site, and 3 Si atoms have moved 0.9 Å away from the defect's site.", "The defect's own relaxation in DD-RSH-CAM gained 0.03 eV at +4, 0.03 eV at +3, 0.03 eV at +2, 0.02 eV at +1, 0.02 eV at 0, 0.02 eV at −1 and 0.02 eV at −2.", "At a charge of +3 the defect can capture an electron from the conduction-band bottom, which frees 1.39 eV. Its luminescence isn't settled, since in one parabola the forces would account for under half of the relaxation within the cell (as where a bond forms or breaks, or more rarely where one k-point sets the two states' unlike orientations apart in energy). The atoms then move, by 9.2 amu^½ Å in mass-weighted distance. Any error in DD-RSH-CAM's gap passes into these energies.", "These further numbers aren't settled. By DD-RSH-CAM's own states, at +4, +3, +2, +1, 0, −1 and −2, (+1/0) lies 0.09 eV inside the conduction band. The energy of so spread an electron depends on the cell. At its one k-point, the perfect crystal's lowest empty level lies 0.74 eV above the conduction-band bottom, and the electron gains up to 0.31 eV by exchange with itself.", "The charge +3 is stable by only 0.04 eV, which is within this method's error, so it may not be stable at all."]}, "run_times": ["HSE06 single point, with a search for lower states, in our DFT code (72 atoms): 85 s on 8 vCPUs (AMD EPYC).", "HSE06 relaxation, with a search for lower states, in our DFT code, 11 runs (72 atoms): 34 to 766 s each on 8 vCPUs (AMD EPYC, Intel Xeon).", "HSE06 band edges of the host in our DFT code (2 atoms): 5 s on 16 vCPUs (AMD EPYC).", "DD-RSH-CAM single point, with a search for lower states, in our DFT code (72 atoms): 107 s on 8 vCPUs (AMD EPYC).", "DD-RSH-CAM relaxation, with a search for lower states, in our DFT code, 11 runs (72 atoms): 48 to 1,605 s each on 8 vCPUs (AMD EPYC, Intel Xeon).", "DD-RSH-CAM band edges of the host in our DFT code (2 atoms): 7 s on 16 vCPUs (AMD EPYC).", "HSE06 single point, with a search for lower states, in our DFT code (72 atoms): 15 s on one H200.", "DD-RSH-CAM single point, with a search for lower states, in our DFT code (72 atoms): 10 s on one H200.", "HSE06 single point of a reference in our DFT code, 2 runs (1 to 4 atoms): 14 to 16 s each on 8 vCPUs (AMD EPYC).", "r²SCAN single point, with a search for lower states, in our DFT code, 5 runs (72 atoms): 31 to 74 s each on 8 vCPUs (AMD EPYC, Intel Xeon).", "r²SCAN single point of a reference in our DFT code, 2 runs (1 to 4 atoms): 2 to 4 s each on 8 vCPUs (AMD EPYC).", "G₀W₀ of the host in our DFT code (2 atoms): 5 s on 16 vCPUs (AMD EPYC).", "G₀W₀ of a doped supercell in our DFT code, 2 runs (72 atoms): 84 to 147 s each on 16 vCPUs (AMD EPYC)."]}